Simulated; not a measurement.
{"formula": "Hg2F5", "space_group": "P-1", "property": "magnetic ground state among collinear orders", "method": {"name": "r²SCAN", "program": "dft", "known_error": "On insulators without a U in our tests, it told rightly whether a magnet has a net moment or is an antiferromagnet in 124 of 135, missed measured ordered moments by 0.4 μB on average, and gave an order to 9 of 22 that really have none. Its competing phases and elements may have used any of our builds. Put on one zero, their energies agreed within 0.13 meV per atom in nine of ten, but about one magnetic run in fifty ended in another state."}, "notes": ["The moments are spins alone, and a site's is that within a sphere whose radius is about 0.4 of its atom's shortest bond.", "A label such as Hg2 counts that element's sites, in the structure's order.", "The values with spin–orbit coupling rest on a further run, with no atom moved and the spins started along c. All the others leave it out."], "caution": "Some of these results are doubtful; see the notes after them.", "structure": {"cell": {"a": 5.197, "b": 5.767, "c": 6.965, "alpha": 80.15, "beta": 72.25, "gamma": 89.91}, "sites": [["Hg", "2i", 0.1159, 0.4118, 0.2166], ["Hg", "2i", 0.3486, 0.1086, 0.7411], ["F", "2i", 0.0487, 0.7504, 0.0089], ["F", "2i", 0.1342, 0.3275, 0.5723], ["F", "2i", 0.2689, 0.8378, 0.5984], ["F", "2i", 0.3478, 0.0805, 0.1774], ["F", "2i", 0.524, 0.5878, 0.1799]], "relaxed_in": "r²SCAN", "starting_structure": "a calculated one from the Alexandria database"}, "values": {"magnetic_order": "antiferromagnetic", "kind_of_order_is_decided_in_this_method": true, "net_moment_μB_per_formula_unit": 0.0, "site_moments_μB": {"Hg2": [0.28, -0.28], "F2": [0.13, -0.13], "F3": [0.15, -0.15], "F4": [0.15, -0.15], "F5": [0.14, -0.14]}, "with_spin_orbit": {"sizes_of_spin_moments_μB": {"Hg": {"from": 0.0, "to": 0.28}, "F": {"from": 0.01, "to": 0.14}}}, "without_it_on_the_same_k_points": {"sizes_of_spin_moments_μB": {"Hg": {"from": 0.0, "to": 0.28}, "F": {"from": 0.01, "to": 0.15}}}, "list_of_orders": [{"order": "the ground state's order (spins opposed in all of the Hg2–Hg2 pairs at 3.69 Å, all at 4.26 Å, none at 4.32 Å and none at 5.09 Å)", "energy_meV_per_magnetic_atom": -12.0}, {"order": "spins opposed in all of the Hg2–Hg2 pairs at 3.69 Å, none at 4.26 Å, none at 4.32 Å and none at 5.09 Å", "energy_meV_per_magnetic_atom": -11.9}, {"order": "spins opposed in all of the Hg2–Hg2 pairs at 3.69 Å, all at 4.26 Å, all at 4.32 Å and none at 5.09 Å", "energy_meV_per_magnetic_atom": -11.8}, {"order": "spins opposed in all of the Hg2–Hg2 pairs at 3.69 Å, none at 4.26 Å, all at 4.32 Å and none at 5.09 Å", "energy_meV_per_magnetic_atom": -11.6}, {"order": "parallel spins", "energy_meV_per_magnetic_atom": 0}]}, "ground_state": {"method": "r²SCAN", "program": "dft", "energy_above_hull_meV_per_atom": 14}, "notes_on_the_results": {"notes": ["By their coarse meshes of k-points, the list's energies can be several meV off.", "Spins are opposed in all of the Hg2–Hg2 pairs at 3.68 Å and in all at 4.27 Å. The spins form alternating (−1 1 1) layers, 3.1 Å apart.", "This is the lowest state found from 17 collinear starts. The list's distances and energies, per magnetic atom, are from rougher runs with fewer k-points, on the structure relaxed from parallel spins. With the two compared states relaxed and with the full k-points, this state lies 13.2 meV per magnetic atom below parallel spins. The list leaves out further states, from −10.6 up. The atoms that count as magnetic here are half of the Hg.", "Where a spin is spread over several atoms, as here, the gap in r²SCAN was typically about half of HSE06's in our tests."]}}